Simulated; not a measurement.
{"material": "amorphous Ti₀.₈Al₀.₂O₁.₉ on 4H-SiC", "family": "amorphous insulators on GaN and silicon carbide", "design": {"channel": "4H-SiC", "host": "Ti", "guest": "Al", "share": 0.2, "nitrogen": 0}, "what": "one periodic stack of amorphous Ti₀.₈Al₀.₂O₁.₉ and 4H-SiC(0001), with two interfaces", "formula": "Al6Ti24C120H24O69Si120", "method": "Quenched from the melt with the learned potential PET-MAD, and partly relaxed in r²SCAN with the channel's inner planes held. The barriers use this stack's line-up, HSE06 edges for the channel, and dielectric-dependent PBE0 edges for the vibrating glass. The channel is two mirrored halves, whose backs are capped with hydrogen and face each other across a gap.", "check_against_measurements": {"summary": "Barriers for holes were compared with 18 photoemission values from three groups, mostly of simple oxides on GaN. A change of insulator within one group's values was 0.63 eV off, against 1.03 eV for predicting no change, but among the metal oxides alone it was hardly better than predicting no change. Barriers for electrons failed the same check (1.6 eV off, no better than no change), and oxynitrides, the interface's own dipole and the other properties are unchecked.", "properties": {"barrier for holes": {"bar": "missed, with an error in a change of 0.63 eV, where 0.5 was allowed and predicting no change gives 1.03", "least_change_taken_as_resolved": "0.65 eV"}}, "failed": {"barrier for electrons": "an error in a change of 1.63 eV, against a bar of 0.50 and 1.60 for predicting no change"}}, "known_limit": "Against 12 measured cases on GaN and SiC, ten of this method's conduction edges were within about 0.8 eV, as often high as low. MgO's was about 3 eV too low, and that of an oxide of Al and Ti 1.5 eV too high. So a change in the barrier for electrons between insulators was no better than predicting none.", "caveats": ["By our own rule, a cell is partly crystallised if its cations' strongest Bragg peak is over half a perfect crystal's. Glassy ones have 0.15 to 0.4 of it, and some lie between.", "The hybrid's gaps of these glasses can miss those of real films by about 2 eV either way. Silica's is 9.9 eV against a measured 8.9 (Afanas'ev and Stesmans, 2000), and MgO's barriers on GaN are 2.3 eV for holes and 0.1 for electrons, against a measured 1.2 and 2.8 (Supardan and colleagues, 2019)."], "why_null": "On GaN, this method put the conduction edge about 3 eV too low for MgO, and 1.5 eV too high for an oxide of Al and Ti, so it gives no barrier for electrons for insulators like those.", "quench_ps": 13.8, "partly_crystallised": false, "strongest_bragg_peak_of_the_cations": 0.4, "barriers_ev": {"electrons": null, "holes": 2.054}, "r2scan_gap_at_one_k_point_ev": 1.666, "largest_force_left_ev_angstrom": 0.043, "structure_from_learned_potential": {"lattice_angstrom": [[9.228, 5.328, 0.0], [-9.228, 5.328, 0.0], [0.0, 0.0, 43.058]], "sites_fractional": [["Si", 0.0022, 0.5059, 0.6374], ["Si", 0.1654, 0.8335, 0.6364], ["Si", 0.0007, 0.0037, 0.6369], ["Si", 0.1666, 0.3355, 0.6354], ["Si", 0.3332, 0.6688, 0.635], ["Si", 0.3309, 0.1635, 0.6357], ["Si", 0.4976, 0.5005, 0.6346], ["Si", 0.6601, 0.8324, 0.6361], ["Si", 0.4975, 0.0, 0.6367], ["Si", 0.6615, 0.3382, 0.6379], ["Si", 0.8285, 0.6742, 0.6376], ["Si", 0.8302, 0.1699, 0.638], ["C", 0.1667, 0.6687, 0.6213], ["C", 0.3315, 0.9984, 0.6212], ["C", 0.1658, 0.1682, 0.6217], ["C", 0.332, 0.5022, 0.6208], ["C", 0.4981, 0.8357, 0.6208], ["C", 0.4962, 0.3331, 0.6213], ["C", 0.663, 0.6681, 0.6209], ["C", 0.8309, 0.0015, 0.6233], ["C", 0.6641, 0.1703, 0.6233], ["C", 0.8323, 0.5047, 0.624], ["C", 0.9992, 0.8359, 0.6225], ["C", 0.9979, 0.3354, 0.6228], ["Si", 0.1667, 0.6671, 0.5778], ["Si", 0.3331, 0.9994, 0.5778], ["Si", 0.1665, 0.1667, 0.5779], ["Si", 0.3332, 0.5004, 0.5774], ["Si", 0.4996, 0.8338, 0.5776], ["Si", 0.4994, 0.333, 0.5778], ["Si", 0.6662, 0.667, 0.5777], ["Si", 0.8329, 0.0003, 0.5787], ["Si", 0.6661, 0.1675, 0.5787], ["Si", 0.8331, 0.5009, 0.579], ["Si", 0.9998, 0.8337, 0.5784], ["Si", 0.9993, 0.3336, 0.5785], ["C", 0.1667, 0.5, 0.5635], ["C", 0.3333, 0.8333, 0.5635], ["C", 0.1667, 1.0, 0.5635], ["C", 0.3333, 0.3333, 0.5635], ["C", 0.5, 0.6667, 0.5635], ["C", 0.5, 0.1667, 0.5635], ["C", 0.6667, 0.5, 0.5635], ["C", 0.8333, 0.8333, 0.5635], ["C", 0.6667, 1.0, 0.5635], ["C", 0.8333, 0.3333, 0.5635], ["C", 0.0, 0.6667, 0.5635], ["C", 0.0, 0.1667, 0.5635], ["Si", 0.1667, 0.5, 0.5195], ["Si", 0.3333, 0.8333, 0.5195], ["Si", 0.1667, 1.0, 0.5195], ["Si", 0.3333, 0.3333, 0.5195], ["Si", 0.5, 0.6667, 0.5195], ["Si", 0.5, 0.1667, 0.5195], ["Si", 0.6667, 0.5, 0.5195], ["Si", 0.8333, 0.8333, 0.5195], ["Si", 0.6667, 1.0, 0.5195], ["Si", 0.8333, 0.3333, 0.5195], ["Si", 0.0, 0.6667, 0.5195], ["Si", 0.0, 0.1667, 0.5195], ["C", 0.1667, 0.6667, 0.5048], ["C", 0.3333, 0.0, 0.5048], ["C", 0.1667, 0.1667, 0.5048], ["C", 0.3333, 0.5, 0.5048], ["C", 0.5, 0.8333, 0.5048], ["C", 0.5, 0.3333, 0.5048], ["C", 0.6667, 0.6667, 0.5048], ["C", 0.8333, 0.0, 0.5048], ["C", 0.6667, 0.1667, 0.5048], ["C", 0.8333, 0.5, 0.5048], ["C", 0.0, 0.8333, 0.5048], ["C", 0.0, 0.3333, 0.5048], ["Si", 0.1667, 0.6667, 0.461], ["Si", 0.3333, 0.0, 0.461], ["Si", 0.1667, 0.1667, 0.461], ["Si", 0.3333, 0.5, 0.461], ["Si", 0.5, 0.8333, 0.461], ["Si", 0.5, 0.3333, 0.461], ["Si", 0.6667, 0.6667, 0.461], ["Si", 0.8333, 0.0, 0.461], ["Si", 0.6667, 0.1667, 0.461], ["Si", 0.8333, 0.5, 0.461], ["Si", 0.0, 0.8333, 0.461], ["Si", 0.0, 0.3333, 0.461], ["C", 1.0, 0.5, 0.4465], ["C", 0.1667, 0.8333, 0.4465], ["C", 0.0, 0.0, 0.4465], ["C", 0.1667, 0.3333, 0.4465], ["C", 0.3333, 0.6667, 0.4465], ["C", 0.3333, 0.1667, 0.4465], ["C", 0.5, 0.5, 0.4465], ["C", 0.6667, 0.8333, 0.4465], ["C", 0.5, 1.0, 0.4465], ["C", 0.6667, 0.3333, 0.4465], ["C", 0.8333, 0.6667, 0.4465], ["C", 0.8333, 0.1667, 0.4465], ["Si", 1.0, 0.5, 0.4025], ["Si", 0.1667, 0.8333, 0.4025], ["Si", 0.0, 0.0, 0.4025], ["Si", 0.1667, 0.3333, 0.4025], ["Si", 0.3333, 0.6667, 0.4025], ["Si", 0.3333, 0.1667, 0.4025], ["Si", 0.5, 0.5, 0.4025], ["Si", 0.6667, 0.8333, 0.4025], ["Si", 0.5, 1.0, 0.4025], ["Si", 0.6667, 0.3333, 0.4025], ["Si", 0.8333, 0.6667, 0.4025], ["Si", 0.8333, 0.1667, 0.4025], ["C", 0.1667, 0.6667, 0.3879], ["C", 0.3333, 0.0, 0.3879], ["C", 0.1667, 0.1667, 0.3879], ["C", 0.3333, 0.5, 0.3879], ["C", 0.5, 0.8333, 0.3879], ["C", 0.5, 0.3333, 0.3879], ["C", 0.6667, 0.6667, 0.3879], ["C", 0.8333, 0.0, 0.3879], ["C", 0.6667, 0.1667, 0.3879], ["C", 0.8333, 0.5, 0.3879], ["C", 0.0, 0.8333, 0.3879], ["C", 0.0, 0.3333, 0.3879], ["H", 0.1667, 0.6667, 0.363], ["H", 0.3333, 0.0, 0.363], ["H", 0.1667, 0.1667, 0.363], ["H", 0.3333, 0.5, 0.363], ["H", 0.5, 0.8333, 0.363], ["H", 0.5, 0.3333, 0.363], ["H", 0.6667, 0.6667, 0.363], ["H", 0.8333, 0.0, 0.363], ["H", 0.6667, 0.1667, 0.363], ["H", 0.8333, 0.5, 0.363], ["H", 0.0, 0.8333, 0.363], ["H", 0.0, 0.3333, 0.363], ["Si", 0.0038, 0.5016, 0.9991], ["Si", 0.1691, 0.8363, 0.9993], ["Si", 0.002, 0.0024, 0.9999], ["Si", 0.1695, 0.3346, 0.0003], ["Si", 0.3352, 0.6678, 0.9989], ["Si", 0.3365, 0.1696, 0.9999], ["Si", 0.5044, 0.5055, 0.0001], ["Si", 0.6714, 0.8351, 0.9985], ["Si", 0.5045, 0.0066, 0.9987], ["Si", 0.6723, 0.336, 0.0011], ["Si", 0.8349, 0.6682, 0.0002], ["Si", 0.8362, 0.1683, 0.0004], ["C", 0.1692, 0.6691, 0.0139], ["C", 0.3372, 0.0023, 0.0144], ["C", 0.1682, 0.168, 0.0148], ["C", 0.3362, 0.5021, 0.0145], ["C", 0.5033, 0.8364, 0.0122], ["C", 0.5038, 0.337, 0.0138], ["C", 0.6699, 0.6702, 0.0151], ["C", 0.8354, 0.0014, 0.014], ["C", 0.6702, 0.1684, 0.0152], ["C", 0.8383, 0.5035, 0.0143], ["C", 0.0012, 0.8353, 0.0143], ["C", 0.0019, 0.3346, 0.0146], ["Si", 0.1671, 0.6671, 0.058], ["Si", 0.3342, 0.0002, 0.0581], ["Si", 0.1667, 0.1667, 0.0584], ["Si", 0.3338, 0.5004, 0.0583], ["Si", 0.5004, 0.8338, 0.0575], ["Si", 0.5004, 0.3339, 0.0582], ["Si", 0.6672, 0.6676, 0.0585], ["Si", 0.8336, 1.0, 0.0583], ["Si", 0.667, 0.1666, 0.0587], ["Si", 0.8346, 0.5008, 0.0583], ["Si", 0.0001, 0.8337, 0.0583], ["Si", 0.0002, 0.3336, 0.0584], ["C", 0.1667, 0.5, 0.073], ["C", 0.3333, 0.8333, 0.073], ["C", 0.1667, 1.0, 0.073], ["C", 0.3333, 0.3333, 0.073], ["C", 0.5, 0.6667, 0.073], ["C", 0.5, 0.1667, 0.073], ["C", 0.6667, 0.5, 0.073], ["C", 0.8333, 0.8333, 0.073], ["C", 0.6667, 1.0, 0.073], ["C", 0.8333, 0.3333, 0.073], ["C", 0.0, 0.6667, 0.073], ["C", 0.0, 0.1667, 0.073], ["Si", 0.1667, 0.5, 0.117], ["Si", 0.3333, 0.8333, 0.117], ["Si", 0.1667, 1.0, 0.117], ["Si", 0.3333, 0.3333, 0.117], ["Si", 0.5, 0.6667, 0.117], ["Si", 0.5, 0.1667, 0.117], ["Si", 0.6667, 0.5, 0.117], ["Si", 0.8333, 0.8333, 0.117], ["Si", 0.6667, 1.0, 0.117], ["Si", 0.8333, 0.3333, 0.117], ["Si", 0.0, 0.6667, 0.117], ["Si", 0.0, 0.1667, 0.117], ["C", 0.1667, 0.6667, 0.1316], ["C", 0.3333, 0.0, 0.1316], ["C", 0.1667, 0.1667, 0.1316], ["C", 0.3333, 0.5, 0.1316], ["C", 0.5, 0.8333, 0.1316], ["C", 0.5, 0.3333, 0.1316], ["C", 0.6667, 0.6667, 0.1316], ["C", 0.8333, 0.0, 0.1316], ["C", 0.6667, 0.1667, 0.1316], ["C", 0.8333, 0.5, 0.1316], ["C", 0.0, 0.8333, 0.1316], ["C", 0.0, 0.3333, 0.1316], ["Si", 0.1667, 0.6667, 0.1754], ["Si", 0.3333, 0.0, 0.1754], ["Si", 0.1667, 0.1667, 0.1754], ["Si", 0.3333, 0.5, 0.1754], ["Si", 0.5, 0.8333, 0.1754], ["Si", 0.5, 0.3333, 0.1754], ["Si", 0.6667, 0.6667, 0.1754], ["Si", 0.8333, 0.0, 0.1754], ["Si", 0.6667, 0.1667, 0.1754], ["Si", 0.8333, 0.5, 0.1754], ["Si", 0.0, 0.8333, 0.1754], ["Si", 0.0, 0.3333, 0.1754], ["C", 1.0, 0.5, 0.1899], ["C", 0.1667, 0.8333, 0.1899], ["C", 0.0, 0.0, 0.1899], ["C", 0.1667, 0.3333, 0.1899], ["C", 0.3333, 0.6667, 0.1899], ["C", 0.3333, 0.1667, 0.1899], ["C", 0.5, 0.5, 0.1899], ["C", 0.6667, 0.8333, 0.1899], ["C", 0.5, 1.0, 0.1899], ["C", 0.6667, 0.3333, 0.1899], ["C", 0.8333, 0.6667, 0.1899], ["C", 0.8333, 0.1667, 0.1899], ["Si", 1.0, 0.5, 0.2339], ["Si", 0.1667, 0.8333, 0.2339], ["Si", 0.0, 0.0, 0.2339], ["Si", 0.1667, 0.3333, 0.2339], ["Si", 0.3333, 0.6667, 0.2339], ["Si", 0.3333, 0.1667, 0.2339], ["Si", 0.5, 0.5, 0.2339], ["Si", 0.6667, 0.8333, 0.2339], ["Si", 0.5, 1.0, 0.2339], ["Si", 0.6667, 0.3333, 0.2339], ["Si", 0.8333, 0.6667, 0.2339], ["Si", 0.8333, 0.1667, 0.2339], ["C", 0.1667, 0.6667, 0.2486], ["C", 0.3333, 0.0, 0.2486], ["C", 0.1667, 0.1667, 0.2486], ["C", 0.3333, 0.5, 0.2486], ["C", 0.5, 0.8333, 0.2486], ["C", 0.5, 0.3333, 0.2486], ["C", 0.6667, 0.6667, 0.2486], ["C", 0.8333, 0.0, 0.2486], ["C", 0.6667, 0.1667, 0.2486], ["C", 0.8333, 0.5, 0.2486], ["C", 0.0, 0.8333, 0.2486], ["C", 0.0, 0.3333, 0.2486], ["H", 0.1667, 0.6667, 0.2734], ["H", 0.3333, 0.0, 0.2734], ["H", 0.1667, 0.1667, 0.2734], ["H", 0.3333, 0.5, 0.2734], ["H", 0.5, 0.8333, 0.2734], ["H", 0.5, 0.3333, 0.2734], ["H", 0.6667, 0.6667, 0.2734], ["H", 0.8333, 0.0, 0.2734], ["H", 0.6667, 0.1667, 0.2734], ["H", 0.8333, 0.5, 0.2734], ["H", 0.0, 0.8333, 0.2734], ["H", 0.0, 0.3333, 0.2734], ["O", 0.1834, 0.3464, 0.6732], ["O", 0.9264, 0.3472, 0.7334], ["O", 0.6399, 0.6899, 0.7863], ["Ti", 0.8759, 0.4508, 0.7623], ["Ti", 0.3282, 0.4775, 0.6977], ["Ti", 0.105, 0.3887, 0.7518], ["O", 0.7638, 0.8245, 0.8438], ["O", 0.9147, 0.094, 0.804], ["O", 0.5947, 0.4744, 0.8359], ["O", 0.6574, 0.9285, 0.784], ["O", 0.805, 0.9693, 0.7169], ["O", 0.5101, 0.1022, 0.7975], ["O", 0.6241, 0.5419, 0.9032], ["O", 0.3611, 0.2158, 0.8598], ["O", 0.3702, 0.3765, 0.7228], ["O", 0.018, 0.1286, 0.9038], ["Ti", 0.5537, 0.3896, 0.7085], ["Ti", 0.1141, 0.194, 0.8101], ["O", 0.6877, 0.33, 0.9634], ["O", 0.3231, 0.6521, 0.9609], ["O", 0.8202, 0.8428, 0.9092], ["Ti", 0.141, 0.6659, 0.7048], ["O", 0.8196, 0.6614, 0.9617], ["Ti", 0.6819, 0.0967, 0.803], ["O", 0.6813, 0.2956, 0.9031], ["Al", 0.9661, 0.7501, 0.7612], ["Ti", 0.8237, 0.1496, 0.7176], ["O", 0.6994, 0.3821, 0.7368], ["Ti", 0.3121, 0.005, 0.7036], ["O", 0.6364, 0.275, 0.8473], ["Ti", 0.1512, 0.919, 0.8141], ["O", 0.3294, 0.1409, 0.673], ["O", 0.7423, 0.0884, 0.908], ["O", 0.1689, 0.3439, 0.9622], ["Ti", 0.5771, 0.2126, 0.7573], ["Ti", 0.0109, 0.0196, 0.7166], ["O", 0.3226, 0.1612, 0.9627], ["O", 0.367, 0.7065, 0.786], ["Ti", 0.4803, 0.2504, 0.8248], ["O", 0.45, 0.1764, 0.7263], ["O", 0.531, 0.746, 0.7269], ["Al", 0.5293, 0.7539, 0.768], ["O", 0.8263, 0.1787, 0.6758], ["O", 0.5321, 0.348, 0.7852], ["Ti", 0.1799, 0.1272, 0.8772], ["Al", 0.6501, 0.5335, 0.7958], ["O", 0.3411, 0.6683, 0.6738], ["O", 0.0574, 0.9588, 0.8523], ["Ti", 0.8805, 0.8115, 0.8715], ["O", 0.6893, 0.8334, 0.9601], ["O", 0.0317, 0.193, 0.7322], ["O", 0.4908, 0.4974, 0.6728], ["O", 0.6575, 0.1064, 0.7389], ["Ti", 0.7433, 0.2029, 0.8729], ["O", 0.1693, 0.8291, 0.6748], ["O", 0.3257, 0.8372, 0.7183], ["O", 0.8106, 0.7024, 0.6741], ["O", 0.6427, 0.3526, 0.6752], ["O", 0.2452, 0.1178, 0.8056], ["O", 0.128, 0.7896, 0.7823], ["O", 0.7752, 0.2881, 0.7865], ["O", 0.5229, 0.5304, 0.9623], ["Ti", 0.1708, 0.4952, 0.9416], ["Ti", 0.6799, 0.461, 0.8741], ["O", 0.1759, 0.5559, 0.8366], ["O", 0.8549, 0.6299, 0.8678], ["O", 0.1642, 0.8517, 0.962], ["Al", 0.4761, 0.8279, 0.6967], ["O", 0.6441, 0.5742, 0.7242], ["O", 0.632, 0.8205, 0.6738], ["O", 0.8961, 0.82, 0.7323], ["Al", 0.1763, 0.0084, 0.9466], ["Ti", 0.7984, 0.8861, 0.8039], ["O", 0.8278, 0.5853, 0.7811], ["O", 0.9537, 0.8694, 0.7926], ["O", 0.6841, 0.0576, 0.8423], ["O", 0.1732, 0.4742, 0.9008], ["O", 0.0099, 0.0088, 0.9608], ["Ti", 0.6771, 0.185, 0.9397], ["O", 0.9194, 0.3306, 0.8641], ["O", 0.0619, 0.5048, 0.7787], ["O", 0.5265, 0.0344, 0.9604], ["Ti", 0.2115, 0.6792, 0.806], ["O", 0.2477, 0.8476, 0.8324], ["O", 0.4886, 0.9817, 0.6747], ["Ti", 0.6769, 0.6611, 0.9394], ["O", 0.0121, 0.0157, 0.6747], ["O", 0.2145, 0.5327, 0.724], ["Al", 0.1098, 0.416, 0.8633], ["O", 0.1677, 0.9944, 0.7266], ["O", 0.1881, 0.3387, 0.784], ["Ti", 0.7251, 0.7499, 0.7069], ["O", 0.0057, 0.6412, 0.7326], ["O", 0.8305, 0.1597, 0.9615], ["O", 0.0272, 0.532, 0.6748], ["O", 0.1961, 0.0259, 0.907], ["Ti", 0.8727, 0.0332, 0.9282], ["O", 0.0165, 0.4968, 0.961], ["O", 0.1414, 0.271, 0.8495]]}, "structure_after_r2scan": {"lattice_angstrom": [[9.228, 5.328, 0.0], [-9.228, 5.328, 0.0], [0.0, 0.0, 43.058]], "sites_fractional": [["Si", 0.0008, 0.5021, 0.6372], ["Si", 0.1636, 0.8297, 0.6362], ["Si", 0.9995, 0.0006, 0.6369], ["Si", 0.1657, 0.3324, 0.6356], ["Si", 0.3315, 0.665, 0.6349], ["Si", 0.3303, 0.1605, 0.6361], ["Si", 0.4967, 0.4974, 0.6346], ["Si", 0.6588, 0.8289, 0.6361], ["Si", 0.4961, 0.9963, 0.6369], ["Si", 0.6607, 0.3348, 0.6378], ["Si", 0.8276, 0.6709, 0.6373], ["Si", 0.829, 0.1661, 0.6379], ["C", 0.1653, 0.6655, 0.6213], ["C", 0.3305, 0.9956, 0.6215], ["C", 0.1652, 0.1656, 0.6219], ["C", 0.3311, 0.4991, 0.6209], ["C", 0.4969, 0.8326, 0.621], ["C", 0.4954, 0.3303, 0.6215], ["C", 0.6621, 0.6652, 0.621], ["C", 0.8299, 0.9984, 0.6234], ["C", 0.663, 0.1671, 0.6235], ["C", 0.8313, 0.5017, 0.6241], ["C", 0.9981, 0.8331, 0.6225], ["C", 0.997, 0.3322, 0.623], ["Si", 0.1666, 0.6666, 0.5778], ["Si", 0.3329, 0.9989, 0.5779], ["Si", 0.1665, 0.1663, 0.5781], ["Si", 0.333, 0.4999, 0.5775], ["Si", 0.4994, 0.8333, 0.5776], ["Si", 0.4991, 0.3325, 0.5779], ["Si", 0.6659, 0.6664, 0.5777], ["Si", 0.8327, 0.9997, 0.5787], ["Si", 0.6658, 0.1668, 0.5788], ["Si", 0.8329, 0.5004, 0.5789], ["Si", 0.9997, 0.8332, 0.5783], ["Si", 0.9992, 0.333, 0.5785], ["C", 0.1667, 0.5, 0.5635], ["C", 0.3333, 0.8333, 0.5635], ["C", 0.1667, 1.0, 0.5635], ["C", 0.3333, 0.3333, 0.5635], ["C", 0.5, 0.6667, 0.5635], ["C", 0.5, 0.1667, 0.5635], ["C", 0.6667, 0.5, 0.5635], ["C", 0.8333, 0.8333, 0.5635], ["C", 0.6667, 1.0, 0.5635], ["C", 0.8333, 0.3333, 0.5635], ["C", 0.0, 0.6667, 0.5635], ["C", 0.0, 0.1667, 0.5635], ["Si", 0.1667, 0.5, 0.5195], ["Si", 0.3333, 0.8333, 0.5195], ["Si", 0.1667, 1.0, 0.5195], ["Si", 0.3333, 0.3333, 0.5195], ["Si", 0.5, 0.6667, 0.5195], ["Si", 0.5, 0.1667, 0.5195], ["Si", 0.6667, 0.5, 0.5195], ["Si", 0.8333, 0.8333, 0.5195], ["Si", 0.6667, 1.0, 0.5195], ["Si", 0.8333, 0.3333, 0.5195], ["Si", 0.0, 0.6667, 0.5195], ["Si", 0.0, 0.1667, 0.5195], ["C", 0.1667, 0.6667, 0.5048], ["C", 0.3333, 0.0, 0.5048], ["C", 0.1667, 0.1667, 0.5048], ["C", 0.3333, 0.5, 0.5048], ["C", 0.5, 0.8333, 0.5048], ["C", 0.5, 0.3333, 0.5048], ["C", 0.6667, 0.6667, 0.5048], ["C", 0.8333, 0.0, 0.5048], ["C", 0.6667, 0.1667, 0.5048], ["C", 0.8333, 0.5, 0.5048], ["C", 0.0, 0.8333, 0.5048], ["C", 0.0, 0.3333, 0.5048], ["Si", 0.1667, 0.6667, 0.461], ["Si", 0.3333, 0.0, 0.461], ["Si", 0.1667, 0.1667, 0.461], ["Si", 0.3333, 0.5, 0.461], ["Si", 0.5, 0.8333, 0.461], ["Si", 0.5, 0.3333, 0.461], ["Si", 0.6667, 0.6667, 0.461], ["Si", 0.8333, 0.0, 0.461], ["Si", 0.6667, 0.1667, 0.461], ["Si", 0.8333, 0.5, 0.461], ["Si", 0.0, 0.8333, 0.461], ["Si", 0.0, 0.3333, 0.461], ["C", 1.0, 0.5, 0.4465], ["C", 0.1667, 0.8333, 0.4465], ["C", 0.0, 0.0, 0.4465], ["C", 0.1667, 0.3333, 0.4465], ["C", 0.3333, 0.6667, 0.4465], ["C", 0.3333, 0.1667, 0.4465], ["C", 0.5, 0.5, 0.4465], ["C", 0.6667, 0.8333, 0.4465], ["C", 0.5, 1.0, 0.4465], ["C", 0.6667, 0.3333, 0.4465], ["C", 0.8333, 0.6667, 0.4465], ["C", 0.8333, 0.1667, 0.4465], ["Si", 1.0, 0.5, 0.4025], ["Si", 0.1667, 0.8333, 0.4025], ["Si", 0.0, 0.0, 0.4025], ["Si", 0.1667, 0.3333, 0.4025], ["Si", 0.3333, 0.6667, 0.4025], ["Si", 0.3333, 0.1667, 0.4025], ["Si", 0.5, 0.5, 0.4025], ["Si", 0.6667, 0.8333, 0.4025], ["Si", 0.5, 1.0, 0.4025], ["Si", 0.6667, 0.3333, 0.4025], ["Si", 0.8333, 0.6667, 0.4025], ["Si", 0.8333, 0.1667, 0.4025], ["C", 0.1667, 0.6667, 0.3879], ["C", 0.3333, 0.0, 0.3879], ["C", 0.1667, 0.1667, 0.3879], ["C", 0.3333, 0.5, 0.3879], ["C", 0.5, 0.8333, 0.3879], ["C", 0.5, 0.3333, 0.3879], ["C", 0.6667, 0.6667, 0.3879], ["C", 0.8333, 0.0, 0.3879], ["C", 0.6667, 0.1667, 0.3879], ["C", 0.8333, 0.5, 0.3879], ["C", 0.0, 0.8333, 0.3879], ["C", 0.0, 0.3333, 0.3879], ["H", 0.1667, 0.6667, 0.363], ["H", 0.3333, 0.0, 0.363], ["H", 0.1667, 0.1667, 0.363], ["H", 0.3333, 0.5, 0.363], ["H", 0.5, 0.8333, 0.363], ["H", 0.5, 0.3333, 0.363], ["H", 0.6667, 0.6667, 0.363], ["H", 0.8333, 0.0, 0.363], ["H", 0.6667, 0.1667, 0.363], ["H", 0.8333, 0.5, 0.363], ["H", 0.0, 0.8333, 0.363], ["H", 0.0, 0.3333, 0.363], ["Si", 0.0037, 0.5001, 0.9993], ["Si", 0.1686, 0.8345, 0.9997], ["Si", 0.0018, 0.0008, 0.0004], ["Si", 0.1691, 0.3335, 0.0006], ["Si", 0.3341, 0.6657, 0.9989], ["Si", 0.3356, 0.1679, 0.0001], ["Si", 0.5036, 0.5035, 0.0003], ["Si", 0.6714, 0.8332, 0.9986], ["Si", 0.5035, 0.0041, 0.9992], ["Si", 0.6715, 0.3336, 0.001], ["Si", 0.8346, 0.6659, 0.0008], ["Si", 0.8365, 0.1666, 0.0008], ["C", 0.1689, 0.6678, 0.014], ["C", 0.3368, 0.001, 0.0146], ["C", 0.168, 0.167, 0.0149], ["C", 0.336, 0.5008, 0.0146], ["C", 0.503, 0.8344, 0.0121], ["C", 0.5034, 0.3353, 0.0137], ["C", 0.6694, 0.6684, 0.0152], ["C", 0.8352, 0.9997, 0.0141], ["C", 0.6699, 0.1666, 0.0153], ["C", 0.8376, 0.5011, 0.0143], ["C", 0.0007, 0.8336, 0.0145], ["C", 0.0017, 0.3333, 0.0147], ["Si", 0.167, 0.6669, 0.058], ["Si", 0.3342, 0.9999, 0.0582], ["Si", 0.1666, 0.1666, 0.0585], ["Si", 0.3338, 0.5001, 0.0583], ["Si", 0.5003, 0.8333, 0.0575], ["Si", 0.5004, 0.3336, 0.0581], ["Si", 0.667, 0.6672, 0.0586], ["Si", 0.8335, 0.9996, 0.0584], ["Si", 0.667, 0.1664, 0.0587], ["Si", 0.8345, 0.5003, 0.0584], ["Si", 0.9999, 0.8333, 0.0584], ["Si", 0.0, 0.3333, 0.0584], ["C", 0.1667, 0.5, 0.073], ["C", 0.3333, 0.8333, 0.073], ["C", 0.1667, 1.0, 0.073], ["C", 0.3333, 0.3333, 0.073], ["C", 0.5, 0.6667, 0.073], ["C", 0.5, 0.1667, 0.073], ["C", 0.6667, 0.5, 0.073], ["C", 0.8333, 0.8333, 0.073], ["C", 0.6667, 1.0, 0.073], ["C", 0.8333, 0.3333, 0.073], ["C", 0.0, 0.6667, 0.073], ["C", 0.0, 0.1667, 0.073], ["Si", 0.1667, 0.5, 0.117], ["Si", 0.3333, 0.8333, 0.117], ["Si", 0.1667, 1.0, 0.117], ["Si", 0.3333, 0.3333, 0.117], ["Si", 0.5, 0.6667, 0.117], ["Si", 0.5, 0.1667, 0.117], ["Si", 0.6667, 0.5, 0.117], ["Si", 0.8333, 0.8333, 0.117], ["Si", 0.6667, 1.0, 0.117], ["Si", 0.8333, 0.3333, 0.117], ["Si", 0.0, 0.6667, 0.117], ["Si", 0.0, 0.1667, 0.117], ["C", 0.1667, 0.6667, 0.1316], ["C", 0.3333, 0.0, 0.1316], ["C", 0.1667, 0.1667, 0.1316], ["C", 0.3333, 0.5, 0.1316], ["C", 0.5, 0.8333, 0.1316], ["C", 0.5, 0.3333, 0.1316], ["C", 0.6667, 0.6667, 0.1316], ["C", 0.8333, 0.0, 0.1316], ["C", 0.6667, 0.1667, 0.1316], ["C", 0.8333, 0.5, 0.1316], ["C", 0.0, 0.8333, 0.1316], ["C", 0.0, 0.3333, 0.1316], ["Si", 0.1667, 0.6667, 0.1754], ["Si", 0.3333, 0.0, 0.1754], ["Si", 0.1667, 0.1667, 0.1754], ["Si", 0.3333, 0.5, 0.1754], ["Si", 0.5, 0.8333, 0.1754], ["Si", 0.5, 0.3333, 0.1754], ["Si", 0.6667, 0.6667, 0.1754], ["Si", 0.8333, 0.0, 0.1754], ["Si", 0.6667, 0.1667, 0.1754], ["Si", 0.8333, 0.5, 0.1754], ["Si", 0.0, 0.8333, 0.1754], ["Si", 0.0, 0.3333, 0.1754], ["C", 1.0, 0.5, 0.1899], ["C", 0.1667, 0.8333, 0.1899], ["C", 0.0, 0.0, 0.1899], ["C", 0.1667, 0.3333, 0.1899], ["C", 0.3333, 0.6667, 0.1899], ["C", 0.3333, 0.1667, 0.1899], ["C", 0.5, 0.5, 0.1899], ["C", 0.6667, 0.8333, 0.1899], ["C", 0.5, 1.0, 0.1899], ["C", 0.6667, 0.3333, 0.1899], ["C", 0.8333, 0.6667, 0.1899], ["C", 0.8333, 0.1667, 0.1899], ["Si", 1.0, 0.5, 0.2339], ["Si", 0.1667, 0.8333, 0.2339], ["Si", 0.0, 0.0, 0.2339], ["Si", 0.1667, 0.3333, 0.2339], ["Si", 0.3333, 0.6667, 0.2339], ["Si", 0.3333, 0.1667, 0.2339], ["Si", 0.5, 0.5, 0.2339], ["Si", 0.6667, 0.8333, 0.2339], ["Si", 0.5, 1.0, 0.2339], ["Si", 0.6667, 0.3333, 0.2339], ["Si", 0.8333, 0.6667, 0.2339], ["Si", 0.8333, 0.1667, 0.2339], ["C", 0.1667, 0.6667, 0.2486], ["C", 0.3333, 0.0, 0.2486], ["C", 0.1667, 0.1667, 0.2486], ["C", 0.3333, 0.5, 0.2486], ["C", 0.5, 0.8333, 0.2486], ["C", 0.5, 0.3333, 0.2486], ["C", 0.6667, 0.6667, 0.2486], ["C", 0.8333, 0.0, 0.2486], ["C", 0.6667, 0.1667, 0.2486], ["C", 0.8333, 0.5, 0.2486], ["C", 0.0, 0.8333, 0.2486], ["C", 0.0, 0.3333, 0.2486], ["H", 0.1667, 0.6667, 0.2734], ["H", 0.3333, 0.0, 0.2734], ["H", 0.1667, 0.1667, 0.2734], ["H", 0.3333, 0.5, 0.2734], ["H", 0.5, 0.8333, 0.2734], ["H", 0.5, 0.3333, 0.2734], ["H", 0.6667, 0.6667, 0.2734], ["H", 0.8333, 0.0, 0.2734], ["H", 0.6667, 0.1667, 0.2734], ["H", 0.8333, 0.5, 0.2734], ["H", 0.0, 0.8333, 0.2734], ["H", 0.0, 0.3333, 0.2734], ["O", 0.1821, 0.3423, 0.6736], ["O", 0.9213, 0.3319, 0.7334], ["O", 0.6273, 0.6646, 0.7869], ["Ti", 0.8675, 0.4301, 0.7627], ["Ti", 0.3282, 0.4717, 0.6977], ["Ti", 0.1009, 0.3752, 0.7511], ["O", 0.7497, 0.7937, 0.8448], ["O", 0.9061, 0.0688, 0.8048], ["O", 0.595, 0.452, 0.8366], ["O", 0.6492, 0.9046, 0.7843], ["O", 0.7996, 0.955, 0.7166], ["O", 0.5059, 0.0831, 0.7984], ["O", 0.6347, 0.5341, 0.9032], ["O", 0.351, 0.1831, 0.8579], ["O", 0.3671, 0.3677, 0.7229], ["O", 0.0116, 0.1079, 0.9034], ["Ti", 0.5488, 0.3755, 0.7083], ["Ti", 0.1062, 0.1772, 0.8095], ["O", 0.6868, 0.3247, 0.9633], ["O", 0.3213, 0.6484, 0.9609], ["O", 0.816, 0.8276, 0.9099], ["Ti", 0.1374, 0.6557, 0.7045], ["O", 0.8192, 0.6566, 0.9622], ["Ti", 0.6778, 0.0759, 0.8027], ["O", 0.6905, 0.287, 0.9032], ["Al", 0.9554, 0.7289, 0.7611], ["Ti", 0.8186, 0.1354, 0.7173], ["O", 0.6914, 0.3627, 0.7373], ["Ti", 0.3081, 0.994, 0.7028], ["O", 0.6355, 0.2542, 0.849], ["Ti", 0.1365, 0.8918, 0.8146], ["O", 0.3306, 0.1385, 0.6736], ["O", 0.737, 0.0706, 0.909], ["O", 0.1675, 0.3421, 0.9625], ["Ti", 0.5685, 0.1936, 0.7578], ["Ti", 0.0054, 0.0047, 0.7166], ["O", 0.321, 0.1584, 0.9629], ["O", 0.3594, 0.6864, 0.7853], ["Ti", 0.4839, 0.2323, 0.8262], ["O", 0.4435, 0.1611, 0.7268], ["O", 0.5239, 0.7286, 0.7265], ["Al", 0.522, 0.7321, 0.7677], ["O", 0.8231, 0.1693, 0.676], ["O", 0.5246, 0.3259, 0.7859], ["Ti", 0.1696, 0.1021, 0.8764], ["Al", 0.6419, 0.511, 0.7963], ["O", 0.3366, 0.6619, 0.6739], ["O", 0.0442, 0.9265, 0.8543], ["Ti", 0.8679, 0.782, 0.8724], ["O", 0.6922, 0.8304, 0.9601], ["O", 0.0251, 0.1772, 0.7323], ["O", 0.4902, 0.4932, 0.6731], ["O", 0.6531, 0.089, 0.7401], ["Ti", 0.7436, 0.1813, 0.8734], ["O", 0.1664, 0.8218, 0.6748], ["O", 0.3229, 0.8274, 0.7184], ["O", 0.8109, 0.6968, 0.6742], ["O", 0.6422, 0.3453, 0.6755], ["O", 0.2178, 0.0876, 0.8046], ["O", 0.1168, 0.7672, 0.7825], ["O", 0.7705, 0.2705, 0.7874], ["O", 0.5215, 0.5273, 0.9622], ["Ti", 0.1699, 0.4917, 0.9416], ["Ti", 0.6851, 0.4432, 0.8753], ["O", 0.1733, 0.5339, 0.8361], ["O", 0.8594, 0.6073, 0.8674], ["O", 0.1638, 0.8489, 0.9624], ["Al", 0.4729, 0.8186, 0.6966], ["O", 0.6446, 0.5601, 0.7238], ["O", 0.6277, 0.8115, 0.6739], ["O", 0.8885, 0.8072, 0.7336], ["Al", 0.1761, 0.005, 0.9471], ["Ti", 0.7868, 0.8605, 0.8052], ["O", 0.8188, 0.5634, 0.7813], ["O", 0.937, 0.8365, 0.7944], ["O", 0.6804, 0.0381, 0.8421], ["O", 0.1722, 0.4616, 0.9009], ["O", 0.0092, 0.0046, 0.9611], ["Ti", 0.6779, 0.1772, 0.9407], ["O", 0.9193, 0.3065, 0.8641], ["O", 0.0551, 0.4871, 0.7786], ["O", 0.5248, 0.0291, 0.9608], ["Ti", 0.2037, 0.657, 0.8058], ["O", 0.237, 0.8224, 0.8323], ["O", 0.4847, 0.9745, 0.6751], ["Ti", 0.6777, 0.6538, 0.9397], ["O", 0.0109, 0.0089, 0.6749], ["O", 0.2099, 0.5229, 0.724], ["Al", 0.1099, 0.3969, 0.8637], ["O", 0.1613, 0.9785, 0.7263], ["O", 0.1809, 0.3241, 0.7837], ["Ti", 0.7201, 0.737, 0.7063], ["O", 0.9996, 0.6261, 0.7323], ["O", 0.8302, 0.1554, 0.9618], ["O", 0.0242, 0.5234, 0.6749], ["O", 0.1975, 0.0161, 0.9075], ["Ti", 0.8682, 0.017, 0.9288], ["O", 0.0165, 0.4938, 0.9612], ["O", 0.1398, 0.2515, 0.8497]]}, "definitions": "The barrier for holes is the channel's valence edge less the insulator's, and that for electrons is the insulator's conduction edge less the channel's. By our own rule, the glass's valence edge passes over one filled level for every 20 anions, which in oxides usually puts it 0.2 to 0.7 eV under the highest, and with nitrogen can put it further. Its conduction edge passes over up to as many empty levels that are spread over fewer than ten atoms.", "run_times": ["r²SCAN and HSE06 on the channel's crystal (8 atoms): 8 s on 16 vCPUs (Intel Xeon).", "melt, quench and vibrations of the glass with PET-MAD, 6 runs (116 atoms): 2,775 to 2,867 s each on 4 vCPUs (AMD EPYC).", "r²SCAN relaxation of the glass in the DFT code, 6 runs (116 atoms): 217 to 786 s each on 16 vCPUs (AMD EPYC, Intel Xeon).", "levels of the glass in the DFT code, once with HSE06 and twice with dielectric-dependent PBE0, 6 runs (116 atoms): 371 to 501 s each on 16 vCPUs (AMD EPYC, Intel Xeon).", "melt and quench of the insulator on the channel with PET-MAD, 10 runs (267 atoms): 1,527 to 2,551 s each on 16 vCPUs (AMD EPYC).", "r²SCAN relaxation of the stack in the DFT code, 10 runs (363 atoms): 159 to 641 s each on 16 vCPUs (AMD EPYC, Intel Xeon)."]}